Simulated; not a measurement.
{"formula": "BaSnGeO5", "space_group": "C2/c", "property": "electric field gradients and quadrupole couplings", "method": {"name": "r²SCAN", "program": "dft", "known_error": "In our tests on 74 crystals, 83 quadrupole couplings of various elements lay typically 10% from the measured ones, and within 25% four times in five, though small ones can be far off."}, "notes": ["The gradients are for atoms at rest. Vzz is the tensor's principal value of largest size. A coupling is the size of eQVzz/h, for the isotope's tabulated quadrupole moment Q (Stone, IAEA, INDC(NDS)-0833, 2021). A site's number counts its element's sites in the structure's order.", "Spin–orbit coupling is left out, which can move the gradients at and beside Sn. In our tests it moved some heavy elements' by next to nothing, and Bi's in Bi₂Se₃ by over half.", "The remaining notes are on the crystal's structure and ground state.", "The gap in r²SCAN is typically 20 to 30% too narrow, by our tests."], "structure": {"cell": {"a": 7.101, "b": 9.57, "c": 7.412, "beta": 113.46}, "sites": [["Ba", "4e", 0, 0.3382, 0.25], ["Sn", "4a", 0, 0, 0], ["Ge", "4e", 0, 0.6918, 0.25], ["O", "4e", 0, 0.0688, 0.25], ["O", "8f", 0.096, 0.2026, 0.6099], ["O", "8f", 0.1896, 0.4205, 0.9142]], "relaxed_in": "r²SCAN", "starting_structure": "a calculated one from the Alexandria database"}, "values": {"sites": {"Ba": {"Vzz_1e21_V_per_m2": 17.7, "asymmetry": 0.45, "isotope": "137Ba", "quadrupole_coupling_size_MHz": 101, "highest_NQR_line_MHz": 52.1}, "Sn": {"Vzz_1e21_V_per_m2": -19.1, "asymmetry": 0.57}, "Ge": {"Vzz_1e21_V_per_m2": -1.79, "asymmetry": 0.65, "isotope": "73Ge", "quadrupole_coupling_size_MHz": 8.5, "highest_NQR_line_MHz": 1.37}, "O1": {"Vzz_1e21_V_per_m2": 11.3, "asymmetry": 0.29, "Vzz_axis": "along c", "isotope": "17O", "quadrupole_coupling_size_MHz": 6.99, "highest_NQR_line_MHz": 2.06}, "O2": {"Vzz_1e21_V_per_m2": 10.6, "asymmetry": 0.4, "Vzz_axis": "at 16° to its shortest bond (to Ge)", "isotope": "17O", "quadrupole_coupling_size_MHz": 6.56, "highest_NQR_line_MHz": 1.91}, "O3": {"Vzz_1e21_V_per_m2": 11.8, "asymmetry": 0.29, "Vzz_axis": "towards a neighbouring Ge", "isotope": "17O", "quadrupole_coupling_size_MHz": 7.28, "highest_NQR_line_MHz": 2.15}}}, "ground_state": {"method": "r²SCAN", "program": "dft", "energy_above_hull_meV_per_atom": 19, "magnetic_order": "none"}, "notes_on_the_results": {"notes": ["By Löwdin's projections, O1's p orbital along the axis of Vzz holds 1.51 electrons, and the two across it 1.79 each on average; O2's p orbital along the axis of Vzz holds 1.52 electrons, and the two across it 1.77 each on average; O3's p orbital along the axis of Vzz holds 1.50 electrons, and the two across it 1.79 each on average. These counts move charge from anions to cations, so they compare only between sites with like neighbours, and to about 0.03 electron. In our tests such counts followed large changes of a gradient, but not always those of about 10%."]}, "run_times": {"this_property": ["r²SCAN single point with electric field gradients (16 atoms, 180 k-points): 8 s on 16 vCPUs (AMD EPYC).", "r²SCAN single point (16 atoms, 180 k-points): 12 s on 16 vCPUs (AMD EPYC).", "Together these used 5.3 vCPU-minutes."]}}